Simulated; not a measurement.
{"formula": "Rb2TiBr6", "space_group": "Fm-3m", "property": "spin–orbit splittings at the band edges", "method": {"name": "r²SCAN with spin–orbit coupling", "program": "dft", "known_error": "In our tests on 11 semiconductors with no atom heavier than tellurium, r²SCAN's split-off energies were typically 5% under the measured ones (in Carrier and Wei, arXiv:cond-mat/0403409), while its gaps are usually too narrow, and its spin splittings have had only one test against measurement (Sakano et al., arXiv:1205.3005)."}, "notes": ["The bands, and so the gap, were made self-consistent with spin–orbit coupling, with no atom moved.", "The crystal has an inversion, which with time reversal keeps every level twofold, so no band's spins are split.", "The remaining notes are on the crystal's structure and ground state.", "The gap of a halide in r²SCAN+rVV10 is typically 25 to 35% too narrow, by our tests."], "values": {"r²SCAN_gap_without_the_coupling_eV": 1.7, "r²SCAN_gap_with_the_coupling_eV": 1.62, "valence_top_at": "Γ", "conduction_bottom_at": "X", "valence_spin_splitting_meV": 0, "valence_spin_splitting_coefficient_α_eV_Å": 0, "conduction_spin_splitting_meV": 0, "conduction_spin_splitting_coefficient_α_eV_Å": 0}, "structure": {"cell": {"a": 10.394}, "sites": [["Rb", "8c", 0.25, 0.25, 0.25], ["Ti", "4a", 0, 0, 0], ["Br", "24e", 0.2416, 0, 0]], "relaxed_in": "r²SCAN+rVV10", "starting_structure": "a calculated one from the Materials Cloud three-dimensional crystals database, as copied in the data set Massive Atomic Diversity"}, "ground_state": {"method": "r²SCAN+rVV10", "program": "dft", "energy_above_hull_meV_per_atom": 0, "magnetic_order": "none"}, "notes_on_the_results": {"notes": ["Without the coupling, the valence edge at Γ is a threefold level. With it, the second pair of levels there lies under 1 meV lower than the first, and the third 197 meV lower. The closest fit to one threefold level has a split-off energy of 197 meV. That doesn't count as a value, since without the coupling another level lies only 281 meV beyond it, and may be among those pairs.", "Without the coupling, the conduction edge isn't a threefold level that lies clear of the other bands, so it gets no split-off energy."]}, "run_times": {"this_property": ["r²SCAN single point, 2 runs (9 atoms): 5 s (3×3×3 k-mesh) and 6 s (5×5×5 k-mesh) on 4 vCPUs (AMD EPYC).", "r²SCAN single point with band energies, 2 runs (9 atoms, 3×3×3 k-mesh): 6 s (bands at 6 k-points) and 7 s (bands at 21 k-points) on 4 vCPUs (AMD EPYC).", "r²SCAN+SOC single point with band energies (9 atoms, 3×3×3 k-mesh, with a search for the band edges over many further k-points): 7 s on 16 vCPUs (AMD EPYC).", "Together these used 3.5 vCPU-minutes."]}}